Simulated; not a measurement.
{"formula": "SrNiS2", "space_group": "P4/nmm", "property": "magnetic moments under pressure", "method": {"name": "r²SCAN, from cells of slightly less and more volume with the shape and atoms relaxed, at 0 K", "program": "dft", "known_error": "In our tests of r²SCAN on three strongly magnetic metals, the net moment's fall with pressure was within 12% of the measured one in two of them, but three times too small in YFe₂, and in 29 crystals whose d ln m/d ln V was 1 or more, another meta-GGA found no magnetic order in half, and typically differed by a factor of two in the rest."}, "notes": ["The remaining notes are on the crystal's structure and ground state.", "Without a U, r²SCAN can turn an insulating sulfide or selenide with moments into a metal, as r²SCAN did GaV₄S₈ in our tests, though most such metals had no gap in HSE06 either.", "r²SCAN can give a metal moments that are too large, or that the real one lacks, and can choose the wrong order."], "values": {"log_moment_slope_with_log_volume": 4.18, "hydrostatic_bulk_modulus_GPa": 57.9}, "structure": {"origin_choice": 2, "cell": {"a": 4.312, "c": 8.729}, "sites": [["Sr", "2c", 0.25, 0.25, 0.3104], ["Ni", "2c", 0.25, 0.25, 0.9139], ["S", "2a", 0.75, 0.25, 0], ["S", "2c", 0.25, 0.25, 0.6512]], "relaxed_in": "r²SCAN", "starting_structure": "a calculated one from the Open Quantum Materials Database"}, "ground_state": {"method": "r²SCAN", "program": "dft", "energy_above_hull_meV_per_atom": 92, "magnetic_order": "antiferromagnetic"}, "notes_on_the_results": {"notes": ["With 2% less and more volume (steps of 0.02 in ln V), and the shape and atoms relaxed, in the same magnetic order, the pressure changes by +1.21 and −1.11 GPa, which is a bulk modulus of 57.9 GPa. Each 1% of volume changes a by 0.31% and c by 0.38%.", "The integral of the spin density's size, which is 0.23 μB per atom, changes by −8.77% when squeezed and by +7.94% when stretched, so d ln m/d ln V is 4.18."]}, "run_times": {"this_property": ["r²SCAN relaxation in a fixed cell, 6 runs (16 atoms, 280 k-points, spin-polarised): from 38 s (2 steps) to 60 s (3 steps) on 16 vCPUs (Intel Xeon), summing to 5.0 min."]}}